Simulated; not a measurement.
{"formula": "Au4In2Sn", "space_group": "R-3m", "property": "electric field gradients and quadrupole couplings", "method": {"name": "r²SCAN", "program": "dft", "known_error": "These runs use's own PAW data, which differ from the ground state's."}, "notes": ["The gradients are for atoms at rest. Vzz is the tensor's principal value of largest size. A coupling is the size of eQVzz/h, for the isotope's tabulated quadrupole moment Q (Stone, IAEA, INDC(NDS)-0833, 2021). A site's number counts its element's sites in the structure's order.", "Spin–orbit coupling is left out, which can move the gradients at and beside Au, In and Sn. In our tests it moved some heavy elements' by next to nothing, and Bi's in Bi₂Se₃ by over half."], "caution": "Some of these results are doubtful; see the notes after them.", "structure": {"cell": {"a": 3.738, "c": 38.387}, "sites": [["Au", "6c", 0, 0, 0.1431], ["Au", "6c", 0, 0, 0.3815], ["In", "6c", 0, 0, 0.2364], ["Sn", "3a", 0, 0, 0]], "relaxed_in": "r²SCAN", "starting_structure": "a calculated one from the Alexandria database"}, "values": {"sites": {"Au1": {"Vzz_1e21_V_per_m2": -5.63, "asymmetry": 0.0, "Vzz_axis": "along c", "isotope": "197Au", "quadrupole_coupling_size_MHz": 74.5, "highest_NQR_line_MHz": 37.2}, "Au2": {"Vzz_1e21_V_per_m2": -11.2, "asymmetry": 0.0, "Vzz_axis": "along c", "isotope": "197Au", "quadrupole_coupling_size_MHz": 148, "highest_NQR_line_MHz": 74.1}, "In": {"Vzz_1e21_V_per_m2": -5.45, "asymmetry": 0.0, "isotope": "115In", "quadrupole_coupling_size_MHz": 102, "highest_NQR_line_MHz": 17.0}, "Sn": {"Vzz_1e21_V_per_m2": -6.76, "asymmetry": 0.0}}}, "ground_state": {"method": "r²SCAN", "program": "dft", "energy_above_hull_meV_per_atom": 75, "magnetic_order": "none"}, "notes_on_the_results": {"notes": ["By Löwdin's projections in the DFT code, Au1's d orbitals hold 9.71 electrons, and dxy + dx²−y² − (dxz + dyz)/2 − dz² is +0.04, with z along the axis of Vzz; Au2's d orbitals hold 9.64 electrons, and dxy + dx²−y² − (dxz + dyz)/2 − dz² is +0.04, with z along the axis of Vzz. These counts move charge from anions to cations, so they compare only between sites with like neighbours, and to about 0.03 electron. A positive imbalance makes Vzz more positive, but uneven p orbitals, which aren't counted, often outweigh it.", "The gradient at Au1 and Au2 is less sure than the known error says. Those of linear gold(I) were 11 to 38% too small, and those of square-planar gold(III) up to 1.9 mm/s off, most of all where the measured one is near zero.", "At In and Sn, a coarser mesh of k-points may change the gradient by up to a quarter, or by 0.04 × 10²¹ V/m² where it is small.", "The remaining notes are on the crystal's structure and ground state.", "The crystal's relaxation moved far from the starting structure."]}, "run_times": {"this_property": ["r²SCAN single point with electric field gradients (7 atoms, 3,125 k-points): 2.4 min on 4 vCPUs (Intel Xeon).", "r²SCAN single point with electric field gradients on a coarser k-mesh as a check (7 atoms, 1,568 k-points): 24 s on 4 vCPUs (Intel Xeon).", "r²SCAN single point (7 atoms, 675 k-points): 26 s on 4 vCPUs (Intel Xeon).", "Together these used 13 vCPU-minutes."]}}